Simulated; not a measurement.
{"formula": "Sn5Te6", "space_group": "C2/m", "property": "surface energy and work function", "of": {"face": "(0 0 1)", "terminations": ["2 Sn, with 3 Te at 1.78 Å beneath it as cut", "3 Te, with 3 Sn at 1.81 Å beneath it as cut"]}, "method": {"name": "r²SCAN+rVV10 on a slab", "program": "dft", "known_error": "In our r²SCAN tests, work functions were 0.2 eV too low on average and up to 0.7 (37 faces of 16 crystals), and five elements' mean surface energies within 21% of measurement; compounds' are untested."}, "notes": ["The surface stress is rough: in our test on one face of a metal, it went from 0.8 to 1.9 N/m with the mesh and the thickness.", "The cut breaks 12.2 Sn–Te (3.05 to 3.13 Å) bonds per nm², for the two new faces together.", "The slab's two sides differ, so its energy and stress are their means, and any pair of numbers is in the order of the terminations.", "The slab is bare and stoichiometric. A learned potential (PET-OMat) chose its cut and starting positions, from which r²SCAN+rVV10 relaxed it, with its middle held. A reconstruction may have been missed, and no other thickness was tried.", "The values leave out spin–orbit coupling."], "caution": "Some of these results are doubtful; see the notes after them.", "values": {"mean_surface_energy_J_per_m2": 0.37, "work_function_eV": [4.11, 5.19], "mean_tensile_surface_stress_averaged_over_directions_N_per_m": 0.9, "outer_atoms_move_out_from_slab_middle_A": [{"Sn": 0.01}, {"Te": -0.12}]}, "structure": {"cell": {"a": 7.529, "b": 13.087, "c": 7.614, "beta": 109.47}, "sites": [["Sn", "2a", 0, 0, 0], ["Sn", "4g", 0, 0.3253, 0], ["Sn", "4h", 0, 0.1609, 0.5], ["Te", "4i", 0.2528, 0, 0.7511], ["Te", "8j", 0.2454, 0.3352, 0.7455]], "relaxed_in": "r²SCAN+rVV10", "starting_structure": "a calculated one from the Alexandria database", "slab": {"atoms": 22, "thickness_A": 14.4, "surface_cell": {"a": 7.53, "b": 7.55, "gamma": 60.1}}}, "ground_state": {"method": "r²SCAN+rVV10", "program": "dft", "energy_above_hull_meV_per_atom": 14, "magnetic_order": "none"}, "notes_on_the_results": {"notes": ["The atoms of so soft a crystal can stay where the learned potential left them, with forces under the limit, so the outer atoms' moves are unsure.", "Another cut of this face gives 0.34 J/m²."]}, "run_times": {"this_property": ["The learned potential PET-OMat, first guess at the structure, which DFT may not use (11 atoms): 11 s on 4 vCPUs (AMD EPYC).", "The learned potential PET-OMat, screening and relaxations of candidate slabs, 3 runs (at most 112 atoms): from 43 s (1 face) to 5.4 min (17 faces) on 16 vCPUs (AMD EPYC), summing to 6.9 min.", "r²SCAN+rVV10 relaxation in a fixed cell, 4 runs (cell with vacuum): from 26 s (22 atoms, 25 k-points, 6 steps) to 2.9 min (44 atoms, 12 k-points, 5 steps) on 16 vCPUs, summing to 5.2 min.", "r²SCAN+rVV10 single point, 8 runs: from 17 s (11 atoms, 640 k-points) to 3.2 min (44 atoms, 30 k-points, cell with vacuum) on 16 vCPUs, summing to 9.7 min.", "Together these used 5.8 vCPU-hours.", "These runs were for 4 cuts of its faces together."]}}